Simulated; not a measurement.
{"guest": "Ag", "face": "TaSi₂(10-12)", "about": "Ag in place of Si, from the face inwards. That bears on whether it gathers at the face of a growing film of TaSi2, or is buried in it. The face was cut from the crystal with a = 4.80, c = 6.59 Å, with Si outermost.", "method": "Plane-wave PAW DFT in VASP 6.6.1, with its usual datasets at 450 eV. rev-vdW-DF2 made the structures, from the proposals of the learned potential PET-MAD. RPBE, BEEF-vdW and r²SCAN+rVV10 are single points on those, with all lengths scaled to each one's own lattice. The face is an ideal one, in a small cell with no other defect, and energies are electronic unless they say otherwise. The slab is Ta24Si52, 10.2 Å thick with its lowest 24 atoms held, in a cell of 1.02 nm² by 23.9 Å. Its k-mesh is 2×2 shifted for structures and 4×3 shifted for energies, which are extrapolated from a Gaussian smearing of 0.2 eV, and have a dipole correction. The slab's runs have no spin, and each state was tested for a magnet from one start in rev-vdW-DF2. As the clean slab relaxed, an atom moved by 0.37 Å from the ideal cut. Against rev-vdW-DF2's, lengths are +0.6% in RPBE, +0.0% in BEEF-vdW, -0.5% in r²SCAN+rVV10. The guest is counted from solid Ag, and the atom that it replaces from solid Si, which needn't be in equilibrium with this compound.", "search": "One Si atom was replaced in each of 4 of its planes. At each site, PET-MAD relaxed 32 starts up to 1.5 Å off the site, and DFT the lowest one or two that stayed within 2.4 Å of it and left the other atoms on theirs. Any structure in which whole planes of the film had slid was set aside, even if lower, since these values are for the unfaulted film. The guest may be lower between the atoms, on top of the face, or where a neighbour has filled the site, none of which is sought here, and nor is any barrier.", "known_errors": ["Our check against measurements, mostly quoted ones, had only lone atoms in pure metals, with no halogen and only two on a lattice site. It added the interstitials' zero-point energies. For the deepest H's energy against the enthalpy of solution in the bulk, in 14 cases (H), rev-vdW-DF2 was off by a mean 0.11 eV (24% of their mean size), and by 21% in the changes between them, which met our mark. The first figure is 42% in RPBE, 52% in BEEF-vdW and 23% in r²SCAN+rVV10. For the face's state against the deepest, beside the enthalpy of segregation, in 15 cases (C, S, Si and H), rev-vdW-DF2 was off by a mean 0.29 eV (23% of their mean size), and by 56% in the changes between them, which missed our mark. The first figure is 25% in RPBE, 25% in BEEF-vdW and 30% in r²SCAN+rVV10. Those on a lattice site were off by 0.70 eV (50%) and 0.75 eV (79%), against measurements that we had marked beforehand as weak.", "In random samples, the differences between a case's states and tops moved by a mean 0.01 eV (1% of their mean size) and at most 0.10 eV, in 174 cases, with two more k-points each way in rev-vdW-DF2. Lone atoms' formation energies then moved by a mean 0.01 eV (1% of their mean size) and at most 0.14 eV, in 171 cases. The Bader charges' grid wasn't tested.", "Our DFT code, a second code with its own datasets, differed on the energies between states and tops by a mean 0.02 eV (1% of their mean size) and at most 0.14 eV, in 122 cases, and in r²SCAN+rVV10 by a mean 0.02 eV (1% of their mean size) and at most 0.15 eV, in 122 cases. It didn't repeat the formation energies.", "On lattice sites, a larger slab moved those differences in rev-vdW-DF2 by a mean 0.11 eV (13% of their mean size) and at most 0.53 eV, in 18 cases, and the formation energies by a mean 0.09 eV (5% of their mean size) and at most 0.59 eV, in 20 cases.", "Between the atoms, a larger slab moved those differences in rev-vdW-DF2 by a mean 0.08 eV (4% of their mean size) and at most 0.37 eV, in 9 cases, and the formation energies by a mean 0.05 eV (4% of their mean size) and at most 0.20 eV, in 9 cases.", "With three times the starts, on the same potential, 1 of 119 states and 1 of 15 tops were new or over 0.05 eV lower."], "sites": [{"site_under_the_outermost_atoms_Å": 0.0, "the_guest_lies": "in the site", "formation_energy_eV": {"rev-vdW-DF2": 1.52, "RPBE": 1.38, "BEEF-vdW": 1.4, "r²SCAN+rVV10": 1.79, "range": "0.41 eV, 27% of their mean size", "signs": "agree"}, "energy_over_that_at_4.2_Å_eV": {"rev-vdW-DF2": -0.75, "RPBE": -1.0, "BEEF-vdW": -1.15, "r²SCAN+rVV10": -0.73, "range": "0.42 eV, 46% of their mean size", "signs": "agree"}, "in_rev-vdW-DF2": {"move_off_the_site_Å": 0.6, "height_over_the_clean_face's_outermost_atoms_Å": 0.57, "nearest_neighbours_Å": {"Ta": [2.83, 2.87, 3.06], "Si": [2.95, 3.03, 3.34]}, "bader_charge_e": -0.31, "largest_move_of_a_film_atom_Å": 0.07, "it_and_its_neighbours_Å": "Ag 0.00 0.00 0.57; Ta 1.03 -1.95 -1.21; Ta 2.30 1.04 -0.80; Si -0.14 2.17 -1.43; Si -1.37 -0.95 -1.97; Ta -2.53 1.03 -0.81; Si -1.28 -2.95 -0.35"}}, {"site_under_the_outermost_atoms_Å": 0.4, "the_guest_lies": "in the site", "formation_energy_eV": {"rev-vdW-DF2": 1.11, "RPBE": 0.98, "BEEF-vdW": 1.02, "r²SCAN+rVV10": 1.3, "range": "0.32 eV, 29% of their mean size", "signs": "agree"}, "energy_over_that_at_4.2_Å_eV": {"rev-vdW-DF2": -1.17, "RPBE": -1.39, "BEEF-vdW": -1.53, "r²SCAN+rVV10": -1.22, "range": "0.36 eV, 27% of their mean size", "signs": "agree"}, "in_rev-vdW-DF2": {"move_off_the_site_Å": 0.46, "height_over_the_clean_face's_outermost_atoms_Å": 0.07, "nearest_neighbours_Å": {"Si": [2.84, 2.84, 3.25, 3.32], "Ta": [2.86, 2.89, 3.04]}, "bader_charge_e": -0.3, "largest_move_of_a_film_atom_Å": 0.08, "it_and_its_neighbours_Å": "Ag 0.00 0.00 0.07; Si 1.24 -0.93 -2.31; Si 0.09 2.02 -1.94; Ta -1.16 -2.01 -1.61; Ta -2.35 1.06 -1.25; Ta 2.53 1.04 -1.25; Si 1.27 2.99 0.01; Si 1.30 -2.97 -0.67"}}, {"site_under_the_outermost_atoms_Å": 1.9, "the_guest_lies": "in the site", "formation_energy_eV": {"rev-vdW-DF2": 2.42, "RPBE": 2.53, "BEEF-vdW": 2.69, "r²SCAN+rVV10": 2.67, "range": "0.27 eV, 10% of their mean size", "signs": "agree"}, "energy_over_that_at_4.2_Å_eV": {"rev-vdW-DF2": 0.15, "RPBE": 0.16, "BEEF-vdW": 0.14, "r²SCAN+rVV10": 0.16, "range": "0.02 eV, 13% of their mean size", "signs": "agree"}, "in_rev-vdW-DF2": {"move_off_the_site_Å": 0.09, "height_over_the_clean_face's_outermost_atoms_Å": -1.91, "nearest_neighbours_Å": {"Si": [2.59, 2.64, 2.68, 2.74, 2.82], "Ta": [2.7, 2.76, 2.77, 2.79, 2.92]}, "bader_charge_e": -0.6, "largest_move_of_a_film_atom_Å": 0.21, "it_and_its_neighbours_Å": "Ag 0.00 0.00 -1.91; Si 1.12 1.15 0.13; Si -1.19 -1.91 -3.28; Si 0.14 -2.19 -0.36; Ta -1.29 2.01 -0.65; Si 2.30 1.13 -2.89; Ta 1.21 -0.86 -4.23; Ta 2.44 -1.08 -1.15; Ta -2.48 -1.07 -1.20; Si -2.40 1.14 -2.86; Ta -0.04 2.26 -3.75"}}, {"site_under_the_outermost_atoms_Å": 4.2, "the_guest_lies": "in the site", "formation_energy_eV": {"rev-vdW-DF2": 2.27, "RPBE": 2.37, "BEEF-vdW": 2.55, "r²SCAN+rVV10": 2.52, "range": "0.28 eV, 12% of their mean size", "signs": "agree"}, "in_rev-vdW-DF2": {"move_off_the_site_Å": 0.11, "height_over_the_clean_face's_outermost_atoms_Å": -4.06, "nearest_neighbours_Å": {"Si": [2.56, 2.64, 2.69, 2.7, 2.75], "Ta": [2.75, 2.77, 2.84, 2.86, 2.88]}, "bader_charge_e": -0.57, "largest_move_of_a_film_atom_Å": 0.26, "it_and_its_neighbours_Å": "Ag 0.00 0.00 -4.06; Si 0.07 2.43 -3.27; Si 1.21 -1.87 -5.48; Si -0.06 -2.14 -2.44; Si 2.33 1.02 -4.98; Si -2.39 1.00 -4.97; Ta -0.03 0.28 -1.32; Ta -1.22 -0.88 -6.39; Ta 2.47 -1.15 -3.27; Ta 0.02 2.19 -5.91; Ta -2.50 -1.16 -3.24"}}], "run_times": ["rev-vdW-DF2 single points on a crystal at several volumes in VASP, 3 runs (1 to 9 atoms): 347 to 716 s each on 16 vCPUs (AMD EPYC).", "RPBE single points on a crystal at several volumes in VASP, 3 runs (1 to 9 atoms): 23 to 119 s each on 16 vCPUs (AMD EPYC).", "BEEF-vdW single points on a crystal at several volumes in VASP, 3 runs (1 to 9 atoms): 395 to 758 s each on 16 vCPUs (AMD EPYC).", "r²SCAN+rVV10 single points on a crystal at several volumes in VASP, 3 runs (1 to 9 atoms): 118 to 454 s each on 16 vCPUs (AMD EPYC).", "a search with the learned potential PET-MAD, 5 runs (76 atoms): 42 to 78 s each on 16 vCPUs (AMD EPYC, Intel Xeon).", "rev-vdW-DF2 relaxation of a slab in VASP, with the learned potential PET-MAD choosing the steps, 8 runs (76 atoms): 431 to 671 s each on 16 vCPUs (AMD EPYC, Intel Xeon).", "rev-vdW-DF2 single point on a slab in VASP, with Bader's charges by critic2, 6 runs (76 atoms): 451 to 1,291 s each on 16 vCPUs (AMD EPYC, Intel Xeon).", "RPBE, BEEF-vdW and r²SCAN+rVV10 single points on a slab in VASP, 5 runs (76 atoms): 2,174 to 3,617 s each on 16 vCPUs (AMD EPYC, Intel Xeon).", "rev-vdW-DF2 test for spin in VASP, 5 runs (76 atoms): 705 to 2,269 s each on 16 vCPUs (AMD EPYC, Intel Xeon)."]}